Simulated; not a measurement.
{"formula": "Th2AmO6", "space_group": "P-3m1", "property": "effective masses", "method": {"name": "r²SCAN without spin–orbit coupling or phonons, as the bare bands' conductivity masses, averaged over each edge's carriers at 300 K", "program": "The DFT code and BoltzTraP2 26.3.1"}, "notes": ["A carrier's mass is the harmonic mean over directions.", "The distance to the next band is the least at one k-point, among the states within 0.1 eV of the edge.", "The masses are averaged over magnetic domains.", "The moments are held in their order, which a real crystal may have lost at 300 K. Another order, even of nearly the same energy, can halve or double a heavy mass.", "Values are capped at 50 mₑ. A heavier mass is only rough, and the interpolation's noise can make it far too light.", "In reality an actinide's 5f bands are much changed by spin–orbit coupling and by correlation, which are left out, so the figures for any edge that is made of them are only a rough guide.", "The remaining notes are on the crystal's structure and ground state.", "Nearly all the compounds of Am from which the hull is built are copies of like elements' compounds, so a missing competing phase is likelier than usual.", "A partly filled 5f shell has several states in r²SCAN, and a calculation can end in one that is up to 0.1 eV per atom above the lowest, with another gap and another ranking of the magnetic orders. In our tests against measurement, r²SCAN bound trivalent americium too weakly, by about 0.8 eV for each Am atom, and tetravalent by 0.4. So it can make americium divalent where it really isn't.", "r²SCAN puts the filled 5f levels of americium too high and the empty ones too low, so the real gap may be much wider than r²SCAN's, as it was by 1.5 to 2 eV in our tests of three dioxides.", "r²SCAN can choose the wrong magnetic order, or give one to a crystal that really has none."], "caution": "Some of these results are doubtful; see the notes after them.", "values": {"electron_mass_mₑ": 17, "electron_masses_by_direction_mₑ": {"in the ab plane": 11, "along c": "over 50"}, "electron_density_of_states_mass_mₑ": 15, "effective_density_of_conduction_states_at_300_K_per_cm3": 1.4e+21, "distance_to_the_next_conduction_band_of_its_spin_eV": 0.69, "hole_mass_mₑ": 3.6, "hole_masses_by_direction_mₑ": {"in the ab plane": 2.4, "along c": "over 50"}, "hole_density_of_states_mass_mₑ": 5.5, "effective_density_of_valence_states_at_300_K_per_cm3": 3.2e+20, "distance_to_the_next_valence_band_of_its_spin_eV": 0.15}, "structure": {"cell": {"a": 3.939, "c": 9.464}, "sites": [["Th", "2d", "1/3", "2/3", 0.3273], ["Am", "1a", 0, 0, 0], ["O", "2c", 0, 0, 0.2408], ["O", "2d", "1/3", "2/3", 0.0767], ["O", "2d", "1/3", "2/3", 0.5867]], "relaxed_in": "r²SCAN", "starting_structure": "a guess, made by putting other elements into another crystal's structure, with its cell estimated from like compounds, by learned potentials and a fit to DFT's volumes"}, "ground_state": {"method": "r²SCAN", "program": "dft", "energy_above_hull_meV_per_atom": 28, "magnetic_order": "antiferromagnetic"}, "notes_on_the_results": {"notes": ["Electrons: 11.1 mₑ in the ab plane and 500 along c, with a harmonic mean of 16.5. Their density-of-states mass, with all bands and valleys, is 14.6 mₑ. At the edge's own wavevector, the next band of its spin lies 1.01 eV higher. Among the states within 0.1 eV of the edge, that vertical distance falls to about 0.69 eV.", "Holes: 2.41 mₑ in the ab plane and 640 along c, with a harmonic mean of 3.61. Their density-of-states mass, with all bands and valleys, is 5.49 mₑ. At the edge's own wavevector, the next band of its spin lies 0.29 eV lower. Among the states within 0.1 eV of the edge, that vertical distance falls to about 0.15 eV.", "The gap of these bands, 0.39 eV, is well under HSE06's, 2.20, so their edges may be other states than the real ones, or have other shapes.", "The magnetic cell is twice as large as the crystal's primitive cell. That folds the bands, so the next band can be the same one, brought from another wavevector.", "The remaining notes are on the crystal's structure and ground state.", "The ground state's moments on americium are the spins alone, without the orbital moments that spin–orbit coupling brings. The real moments on americium, and their order, may be quite different, or they may vanish.", "Against the structure on which the magnetic orders were first compared, the lowest one's relaxation strains the crystal by up to 2.1%."], "on_the_method": {"known_error": "We have no test on magnets or on bands as narrow as its electrons' and holes', whose masses depend strongly on the functional, and whose real carriers often hop as small polarons."}}, "run_times": {"this_property": ["r²SCAN single point with band energies, 6 runs (18 atoms, 144 k-points, spin-polarised): from 25 s (bands at 1 k-point) to 88 s (bands at 283 k-points) on 16 vCPUs, summing to 5.3 min.", "BoltzTraP2, band interpolation and Boltzmann transport (18 atoms, 6 bands, 561 irreducible k-points): 6 s on 4 vCPUs (AMD EPYC).", "Together these used 86 vCPU-minutes."]}}